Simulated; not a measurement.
{"formula": "CsK(ClO4)2", "space_group": "R-3m", "property": "lattice thermal conductivity", "of": {"temperature_K": 300}, "method": {"name": "the phonons' Boltzmann equation with three-phonon, four-phonon and isotope scattering, and wave-like tunnelling between branches, on forces from r²SCAN", "program": "The DFT code, phono3py 4.13 and FourPhonon 1.3, with our own scripts for the force constants", "known_error": "In our tests near 300 K, some in PBEsol, crystals that were too anharmonic for this method or had imaginary modes came out at 0.3 to 4 times the measured value."}, "notes": ["The crystal is taken as perfectly ordered, and any mixing of its elements on one kind of site, as in a solid solution, would usually lower the conductivity, and greatly if their masses differ widely.", "An element's sites are numbered in the order in which the structure lists them.", "Wavevectors q are in the reciprocal axes of the conventional cell.", "The remaining notes are on the crystal's structure and ground state.", "The gap in r²SCAN is typically 20 to 30% too narrow, by our tests."], "caution": "Some of these results are doubtful; see the notes after them.", "values": {"conductivity_W_per_m_K": null}, "structure": {"cell": {"a": 5.724, "c": 21.769}, "sites": [["Cs", "3a", 0, 0, 0], ["K", "3b", 0, 0, 0.5], ["Cl", "6c", 0, 0, 0.2342], ["O", "6c", 0, 0, 0.1678], ["O", "18h", 0.1377, 0.8623, 0.2569]], "relaxed_in": "r²SCAN", "starting_structure": "a calculated one from the Materials Project"}, "ground_state": {"method": "r²SCAN", "program": "dft", "energy_above_hull_meV_per_atom": 21, "magnetic_order": "none"}, "notes_on_the_results": {"notes": ["The conductivity isn't settled, since the calculation gives its phonons a mean width of 54.6% of their frequencies, counting none as over 100%, which is too wide for the method, whose limit is 8%. That width may be the method's error, since the crystal has stiff bonds, with phonons up to 1176 cm⁻¹, and where such bonds swing, as in a molecular ion, this method can overstate four-phonon scattering. Without four-phonon scattering, whose calculated rates are unsure once they are so high, the mean width would be 7.8%. The fitted force constants give no imaginary phonon.", "The solution itself came to 1.00 W/(m K), as a mean over directions. That and the figures below may be far off, and count as no values. In our tests, crystals that were too anharmonic mostly came out at 0.4 to 0.9 times their measured conductivities, but CuI at 4 times. The force constants were fitted to the forces in 90 randomly displaced supercells, with Born charges found by perturbation theory with r²SCAN.", "By direction, the solution came to 0.99 W/(m K) in the plane of a and b, and 1.03 along c.", "The heat capacity is 1.66 MJ/(m³ K). In displacements as large as classical thermal motion's, the cubic forces are 14% of the harmonic ones. The strongest bonds set that figure, which says little of a loosely held atom. Over all the modes, most of which carry little heat, the phonons' widths are on average 54.6% of their frequencies, and would be 7.8% without four-phonon scattering. Four-phonon collisions make 65% of the scattering of those that carry the heat.", "Half of the heat is carried by phonons below 24 cm⁻¹, and nine tenths below 67, in a spectrum that reaches 1176 and whose widest gap runs from 633 to 947. Half is carried by free paths of over 2.4 nm, in modes that hold 0.46% of the heat capacity. Half is carried by phonons that are faster than 1.8 km/s, and half by those that live longer than 1.5 ps. These medians follow whichever modes still carry the heat, so more scattering can raise them.", "By frequency, in steps of 20 cm⁻¹ from zero, the shares of the heat are 39, 39, 8, 6, 2, 1 and 0%, with 5% above 140. By branch, counted from the lowest at each wavevector, the first 6 carry 30, 22, 28, 1, 3 and 2%, and the other 30 together 13%.", "These are the 8 modes with the largest shares of the heat on this mesh of 729 wavevectors, each with its number of equivalent wavevectors, its frequency, speed and lifetime, and their joint share: branch 3 at q = (0, 0, 1/3), ×2, 12 cm⁻¹, 2.3 km/s, 17 ps, 8.4%; branch 3 at q = (1/9, 0, 0), ×6, 22 cm⁻¹, 2.9 km/s, 1.8 ps, 6.1%; branch 1 at q = (0, 1/9, 1/3), ×6, 13 cm⁻¹, 2.4 km/s, 2.4 ps, 4.2%; branch 2 at q = (1/9, 0, 0), ×6, 14 cm⁻¹, 2.1 km/s, 2.3 ps, 4.1%; branch 3 at q = (0, 1/9, 1/3), ×6, 25 cm⁻¹, 2.7 km/s, 1.6 ps, 3.7%; branch 3 at q = (0, 0, 2/3), ×2, 24 cm⁻¹, 2.4 km/s, 6.2 ps, 2.7%; branch 1 at q = (1/9, 0, 1/3), ×6, 10 cm⁻¹, 1.4 km/s, 4.2 ps, 2.6%; branch 3 at q = (1/9, 0, 1/3), ×6, 29 cm⁻¹, 2.9 km/s, 0.96 ps, 2.6%. The modes nearest Γ also stand for the longer waves that the mesh misses, so their shares, and those of the lowest frequencies, depend on the mesh. The four-phonon rates are sampled at random, so the lifetime and share of a mode that is scattered mostly that way can be far off.", "It would be 28% higher without four-phonon scattering, the same with one isotope of each element, and the same by relaxation times. Tunnelling between modes gives 92% of it, or 0.92 W/(m K), which is left out of the shares of the heat above. In grains of 100 nm, whose walls scatter every phonon, it is 1.00 W/(m K), or 100% as much. That includes 0.92 W/(m K) of tunnelling, which was calculated again with the walls' scattering added to the modes' widths. Of the heat in those grains, tunnelling aside, half is carried below 24 cm⁻¹ and nine tenths below 70, and the lowest three branches carry 79%. With tunnelling, the conductivity within such a grain is 0.99 W/(m K) along a, 0.99 along b and 1.02 along c. Tunnelling isn't calculated again for the mean values without four-phonon scattering and with one isotope of each element, but is held at 0.92 W/(m K).", "By the fitted force constants, the lowest optical mode at Γ is 33 cm⁻¹, with 67% of its kinetic energy on O (37% on O1 and 30% on O2) and 30% on K; and the lowest mode of the waves that double the cell, at q = (0, 1/2, 1), is 23 cm⁻¹, with 48% of its kinetic energy on Cs, 26% on O (17% on O2), 13% on Cl and 13% on K. Under 40 cm⁻¹ the fit can be off by tens of cm⁻¹, and can hide a weak instability. A mode can be low because its atoms are heavy, so these shares needn't show which atom is held most loosely.", "At 300 K its phonons are strongly damped. Heat then also shifts their frequencies, which is left out, and can change the value by a third or more. The widths and the four-phonon share may be too high, and the conductivity too low, since the crystal has stiff bonds, with phonons up to 1176 cm⁻¹, and where such bonds swing, as in a molecular ion, this method can overstate four-phonon scattering.", "A separate calculation of its harmonic spectrum, by frozen waves, found no imaginary mode at its own wavevectors."]}, "run_times": {"this_property": ["Drawing of randomly displaced supercells: 1 s on 4 vCPUs (AMD EPYC).", "r²SCAN single point, 86 runs: from 8 s (36 atoms, 2×2×2 k-mesh) to 54 s (60 atoms, 12 k-points) on 4 vCPUs, summing to 30 min.", "r²SCAN single point, 8 runs: from 7 s (60 atoms, 6 k-points) to 20 s (60 atoms, 2×2×2 k-mesh) on 16 vCPUs, summing to 83 s.", "r²SCAN DFPT permittivity and Born charges with their ground state (12 atoms, 4×4×4 k-mesh, further k-points of its own for the field's response): 14 s on 4 vCPUs (Intel Xeon 6975P-C).", "phono3py and FourPhonon, phonon Boltzmann transport with three-phonon scattering and randomly sampled four-phonon processes, after a fit of force constants to given forces (12 atoms, 729 three-phonon q-points): 4.0 min on 16 vCPUs (AMD EPYC).", "Together these used 3.4 vCPU-hours."]}}